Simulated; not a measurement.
{"formula": "Rb4CaZn3F12", "space_group": "Im-3m", "property": "orbital make-up of the electronic states", "method": {"name": "r²SCAN, with Löwdin's projections of the states", "program": "our DFT code", "known_error": "In our tests on 61 crystals, our DFT code and VASP agreed within 0.05 eV on a centre and 1 point on a share nine times in ten, but another choice of orbitals often changes a share by 10 to 60% of itself, and typically moves a centre by 0.1 eV, or by 0.3 for an early metal's d and 0.7 for a metal's p."}, "notes": ["Our DFT code projects the states on free atoms' orbitals, made orthogonal by Löwdin's method, and our own script averages over energy, so counts and shares are approximate.", "A shell's centre is the mean energy of the middle 80% of its filled states, over all its element's atoms, and its marks are the means around their 10% and 90% points. Its count includes its share of the bonds, so a formally empty shell has one too.", "What a shell has below the lowest energy that is counted, as in the 2s bands of N, O and F, is left out, so its count can be short.", "In our tests against measurement (in arXiv:1505.05245 and arXiv:2007.11150), r²SCAN put the d states of Zn and Cd 1.6 to 3.2 eV too high.", "Energies are from the valence-band top, and states are counted down to −12 eV, or −17 for Rb 4p and Zn 3d. A shell may have gaps between its marks, so its centre is a mean and needn't be a level. Weight in a distant band can pull a mark far out, and the centre too.", "The shares of the highest filled and the lowest empty state are means over any states that are degenerate with them. Those within 0.3 eV can differ, since a flatter band nearby can outweigh that state.", "The empty d shell of Ca is projected on for the shares, and not for the counts.", "The d shell of Ca is wide enough to take in part of the neighbours' states, so its weight in the filled states can be too high.", "These states are calculated without spin–orbit coupling, which would split Rb 4p.", "The remaining notes are on the crystal's structure and ground state.", "The gap of a halide in r²SCAN is typically 25 to 35% too narrow, by our tests."], "caution": "Some of these results are doubtful; see the notes after them.", "structure": {"cell": {"a": 8.38}, "sites": [["Rb", "8c", 0.25, 0.25, 0.25], ["Ca", "2a", 0, 0, 0], ["Zn", "6b", 0, 0.5, 0.5], ["F", "12d", 0.25, 0, 0.5], ["F", "12e", 0.2635, 0, 0]], "relaxed_in": "r²SCAN", "starting_structure": "a calculated one from the Alexandria database"}, "values": {"filled_shells": {"Rb 4p": {"electrons_per_atom": 6.0, "centre_eV": -7.85, "lower_mark_eV": -8.0, "upper_mark_eV": -7.4}, "Zn 3d": {"electrons_per_atom": 10.0, "centre_eV": -3.16, "lower_mark_eV": -4.6, "upper_mark_eV": -1.1}, "F 2p": {"electrons_per_atom": 5.8, "centre_eV": -2.35, "lower_mark_eV": -4.3, "upper_mark_eV": -1.2}}, "shares_within_0.3_eV_of_the_valence_band_top_percent": {"F 2p": 60, "Zn 3d": 38, "the rest": 1}, "shares_within_0.3_eV_of_the_conduction_band_bottom_percent": {"F 2p": 5, "the rest": 95}, "shares_of_the_highest_filled_state_percent": {"F 2p": 63, "Zn 3d": 36, "the rest": 1}, "shares_of_the_lowest_empty_state_percent": {"F 2p": 3, "the rest": 97}}, "ground_state": {"method": "r²SCAN", "program": "our DFT code", "energy_above_hull_meV_per_atom": 4, "magnetic_order": "none"}, "notes_on_the_results": {"notes": ["The highest energy at which Rb 4p holds most of the states is −7.56 eV, and the next band begins 2.30 eV above that.", "The rest of the states lies in shells that aren't named, such as most elements' outer s, or in no orbital, as between the atoms. At the conduction-band bottom it is so large that the named shells are a poor description. Most metals' empty p shells aren't projected on, so their neighbours' counts and shares take in part of that weight."]}, "run_times": {"this_property": ["Our DFT code, r²SCAN single point with density of states, 2 runs (20 atoms, 5×5×5 k-mesh, 10×10×10 k-mesh for the density of states): 13 to 17 s each on 16 vCPUs (Intel Xeon).", "Of these, the runs added for the analysis of the shells (methods run: r²SCAN) used 3.5 vCPU-minutes.", "Of these, the runs added for the analysis of the band edges (methods run: r²SCAN) used 4.5 vCPU-minutes.", "A calculation may also rest on runs that weren't added for it."]}}